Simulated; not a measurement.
{"material": "amorphous Si₁O₁.₇₁N₀.₁₉ on Si", "family": "amorphous insulators on silicon, germanium and other cubic channels", "design": {"channel": "Si", "host": "Si", "guest": null, "share": 0.4, "nitrogen": 0.1}, "what": "one periodic stack of amorphous Si₁O₁.₇₁N₀.₁₉ and Si(001), with two interfaces", "formula": "N10O91Si133", "method": "A stack is periodic, with two abrupt interfaces on Si(001), and has no native oxide, interlayer, hydrogen or fixed charge. The insulator has just enough extra anions to take the electrons of the faces' cut bonds. The insulator was melted and quenched between the faces by the learned potential PET-MAD, with every mass set to 25 u, under restraints that keep the channel whole, its back bonds free of anions, the anions apart and the film unpolarised. Then r²SCAN relaxed it for up to about eight steps at one k-point, with the channel's inner planes held, and lined up the two sides by the potentials at their atoms. The insulator's edges are medians over 6 cells of the glass alone, which PET-MAD quenched and r²SCAN relaxed. They are from PBE0 with 1/ε∞ of exact exchange, in one snapshot of PET-MAD's zero-point and 300 K vibrations. The channel's edges are HSE06's at r²SCAN's lattice, with the valence edge raised as spin–orbit coupling raises r²SCAN's. The code is our DFT code, but for the channel's lattice and spin–orbit shift and the glass's ε∞, which are VASP's.", "check_against_measurements": {"summary": "This method failed its check, against internal photoemission from one group on 12 channels and photoemission from seven groups on silicon. Between channels, a change in the insulator's conduction edge over the channel's valence edge was 0.68 eV off (root mean square), where 0.5 was allowed and predicting no change gives 0.70. A change of insulator was 0.69 eV off for electrons, against 0.64, and 0.87 for holes, against 0.92. Without silica, both were about twice as far off as predicting no change. Against internal photoemission, the conduction edges of insulators other than silica lay 0.5 eV too low on silicon, on average, and 0.5 eV too high on germanium. Barriers for holes were 0.7 eV too high on average, and Al₂O₃'s and HfO₂'s on silicon 0.9 to 2.3 eV too high. Nine of the alloy channels weren't compared, SiGe among them. The channel's gap, which the barrier for electrons subtracts, is unchecked, as are the density, the permittivity and the bonds.", "properties": {}}, "caveats": ["The potential feels no long-range field, and it sets where the ions near the interface end up, and so the interface's dipole. Melting eight pairs again in r²SCAN moved their mean barriers by up to 0.7 eV, and the standard errors leave that out.", "A stack has a gap if r²SCAN gives it over 0.3 eV at its one k-point. The others are averaged in, and the mean is unsound if they are the majority.", "By our own rule, a cell is partly crystallised if its cations' strongest Bragg peak is over half a perfect crystal's. Glassy ones have 0.15 to 0.4 of it, and some lie between.", "The hybrid's gaps of these glasses can miss those of real films by about 2 eV either way. Silica's is 9.9 eV against a measured 8.9 (Afanas'ev and Stesmans, 2000)."], "against_photoemission": "This very pair wasn't compared. In the check's SiO₂ on Si, the insulator's conduction edge over the channel's valence edge is 0.11 eV below the median of 3 series of measurements (whose values span 0.2 eV), and the barrier for holes is 1.13 eV above the median of 5 series of measurements (whose values span 0.5 eV). Nitrogen moves the valence edge, and this design may miss by another amount.", "this_stack": {"electron_barrier_ev": 3.267, "hole_barrier_ev": 4.163, "r2scan_gap_at_one_k_point_ev": 0.918}, "mean_of_all_stacks": {"electron_barrier_ev": 2.568, "hole_barrier_ev": 4.861, "percent_with_a_gap": 100.0}, "partly_crystallised": false, "strongest_bragg_peak_of_the_cations": 0.191, "mean_atom_of_the_channel_faces": {"bonds_to_insulator_anions": 2.0, "bonds_to_insulator_cations": 0.0, "bonds_along_the_face": 0.0, "share_with_under_four_bonds": 0.062}, "largest_force_left_ev_angstrom": 0.062, "quench_ps": 13.8, "structure_from_learned_potential": {"lattice_angstrom": [[10.88, 0.0, 0.0], [0.0, 10.88, 0.0], [0.0, 0.0, 32.065]], "sites_fractional": [["Si", 0.0218, 0.0373, 0.4196], ["Si", 0.2211, 0.2482, 0.4254], ["Si", 0.0259, 0.4853, 0.428], ["Si", 0.1833, 0.7199, 0.4259], ["Si", 0.5137, 0.026, 0.423], ["Si", 0.7129, 0.2433, 0.422], ["Si", 0.5132, 0.5384, 0.4229], ["Si", 0.7387, 0.7216, 0.4216], ["Si", 0.1234, 0.3708, 0.3769], ["Si", 0.3703, 0.1359, 0.384], ["Si", 0.1208, 0.8812, 0.3802], ["Si", 0.3671, 0.6464, 0.3843], ["Si", 0.6137, 0.3877, 0.3803], ["Si", 0.8706, 0.1409, 0.3825], ["Si", 0.6259, 0.8748, 0.3842], ["Si", 0.8862, 0.6133, 0.3841], ["Si", 0.9959, 0.25, 0.3371], ["Si", 0.2542, 0.0027, 0.3399], ["Si", 0.9983, 0.7488, 0.3397], ["Si", 0.254, 0.5062, 0.3404], ["Si", 0.4968, 0.2533, 0.3392], ["Si", 0.7518, 0.0019, 0.3411], ["Si", 0.4995, 0.7566, 0.3397], ["Si", 0.7543, 0.4984, 0.3397], ["Si", 0.125, 0.125, 0.2969], ["Si", 0.375, 0.375, 0.2969], ["Si", 0.125, 0.625, 0.2969], ["Si", 0.375, 0.875, 0.2969], ["Si", 0.625, 0.125, 0.2969], ["Si", 0.875, 0.375, 0.2969], ["Si", 0.625, 0.625, 0.2969], ["Si", 0.875, 0.875, 0.2969], ["Si", 0.0, 0.0, 0.2545], ["Si", 0.25, 0.25, 0.2545], ["Si", 0.0, 0.5, 0.2545], ["Si", 0.25, 0.75, 0.2545], ["Si", 0.5, 0.0, 0.2545], ["Si", 0.75, 0.25, 0.2545], ["Si", 0.5, 0.5, 0.2545], ["Si", 0.75, 0.75, 0.2545], ["Si", 0.125, 0.375, 0.2121], ["Si", 0.375, 0.125, 0.2121], ["Si", 0.125, 0.875, 0.2121], ["Si", 0.375, 0.625, 0.2121], ["Si", 0.625, 0.375, 0.2121], ["Si", 0.875, 0.125, 0.2121], ["Si", 0.625, 0.875, 0.2121], ["Si", 0.875, 0.625, 0.2121], ["Si", 0.0, 0.25, 0.1696], ["Si", 0.25, 0.0, 0.1696], ["Si", 0.0, 0.75, 0.1696], ["Si", 0.25, 0.5, 0.1696], ["Si", 0.5, 0.25, 0.1696], ["Si", 0.75, 0.0, 0.1696], ["Si", 0.5, 0.75, 0.1696], ["Si", 0.75, 0.5, 0.1696], ["Si", 0.125, 0.125, 0.1272], ["Si", 0.375, 0.375, 0.1272], ["Si", 0.125, 0.625, 0.1272], ["Si", 0.375, 0.875, 0.1272], ["Si", 0.625, 0.125, 0.1272], ["Si", 0.875, 0.375, 0.1272], ["Si", 0.625, 0.625, 0.1272], ["Si", 0.875, 0.875, 0.1272], ["Si", 0.0026, 0.0019, 0.0814], ["Si", 0.2463, 0.249, 0.0817], ["Si", 0.0037, 0.4973, 0.0871], ["Si", 0.2636, 0.7414, 0.0855], ["Si", 0.4973, 0.0005, 0.0849], ["Si", 0.7619, 0.2376, 0.0854], ["Si", 0.5054, 0.496, 0.0835], ["Si", 0.7538, 0.7484, 0.0843], ["Si", 0.1113, 0.3747, 0.0401], ["Si", 0.3762, 0.1244, 0.0394], ["Si", 0.1479, 0.8763, 0.046], ["Si", 0.3844, 0.6188, 0.0382], ["Si", 0.6413, 0.366, 0.0463], ["Si", 0.8783, 0.1261, 0.0339], ["Si", 0.6215, 0.8714, 0.044], ["Si", 0.895, 0.6291, 0.0448], ["Si", 0.9686, 0.2895, 0.9878], ["Si", 0.2806, 0.972, 0.9964], ["Si", 0.0464, 0.7366, 0.0048], ["Si", 0.2246, 0.5156, 0.0017], ["Si", 0.5314, 0.231, 0.0033], ["Si", 0.718, 0.0112, 0.9993], ["Si", 0.4925, 0.7663, 0.9956], ["Si", 0.7852, 0.4814, 0.0084], ["O", 0.8771, 0.4789, 0.7913], ["O", 0.0593, 0.9651, 0.8296], ["N", 0.8635, 0.4019, 0.9685], ["Si", 0.0082, 0.1022, 0.8202], ["Si", 0.3809, 0.5441, 0.6201], ["O", 0.0662, 0.4829, 0.5442], ["O", 0.4748, 0.3214, 0.7103], ["O", 0.0744, 0.2486, 0.5243], ["O", 0.721, 0.1781, 0.5378], ["Si", 0.3801, 0.7468, 0.7155], ["O", 0.1644, 0.5616, 0.4416], ["O", 0.9776, 0.4179, 0.4712], ["O", 0.1145, 0.6793, 0.5841], ["O", 0.3892, 0.8723, 0.9858], ["O", 0.2339, 0.5902, 0.8765], ["O", 0.0926, 0.0087, 0.5261], ["O", 0.418, 0.8274, 0.7557], ["Si", 0.3096, 0.0798, 0.9081], ["Si", 0.044, 0.1423, 0.6911], ["O", 0.5054, 0.8931, 0.6181], ["Si", 0.932, 0.1546, 0.9105], ["Si", 0.0212, 0.4056, 0.6699], ["O", 0.6304, 0.488, 0.6853], ["O", 0.7762, 0.2673, 0.8056], ["O", 0.0449, 0.9012, 0.5989], ["O", 0.9654, 0.4456, 0.6249], ["Si", 0.9824, 0.9503, 0.553], ["O", 0.6737, 0.4729, 0.921], ["O", 0.4947, 0.52, 0.5889], ["Si", 0.364, 0.3514, 0.9364], ["Si", 0.4433, 0.2323, 0.7486], ["Si", 0.6749, 0.8294, 0.9264], ["O", 0.0526, 0.2628, 0.6618], ["Si", 0.5863, 0.9617, 0.5846], ["N", 0.218, 0.0031, 0.9471], ["Si", 0.5474, 0.9998, 0.8625], ["Si", 0.4072, 0.7847, 0.8405], ["O", 0.4139, 0.4584, 0.9059], ["O", 0.1179, 0.1794, 0.7317], ["O", 0.2977, 0.1316, 0.5201], ["O", 0.359, 0.6933, 0.6198], ["O", 0.7611, 0.7065, 0.9163], ["O", 0.8734, 0.3736, 0.5482], ["Si", 0.9106, 0.7345, 0.707], ["Si", 0.9495, 0.8288, 0.4756], ["Si", 0.2858, 0.4868, 0.4749], ["O", 0.8855, 0.0461, 0.5696], ["Si", 0.0812, 0.9211, 0.9343], ["O", 0.2617, 0.4218, 0.9642], ["O", 0.632, 0.6259, 0.4361], ["O", 0.9065, 0.0902, 0.7007], ["O", 0.7395, 0.9295, 0.9568], ["Si", 0.7747, 0.138, 0.5824], ["O", 0.1364, 0.6289, 0.9843], ["O", 0.3633, 0.8556, 0.6812], ["Si", 0.9973, 0.3763, 0.5202], ["Si", 0.51, 0.5088, 0.8061], ["O", 0.0206, 0.232, 0.9433], ["O", 0.131, 0.5044, 0.6784], ["O", 0.3094, 0.2722, 0.7669], ["Si", 0.8511, 0.3882, 0.5992], ["O", 0.6887, 0.8653, 0.5676], ["O", 0.3686, 0.785, 0.8919], ["O", 0.3929, 0.4763, 0.6636], ["O", 0.5525, 0.2448, 0.783], ["O", 0.4503, 0.0055, 0.4691], ["O", 0.7975, 0.2238, 0.9187], ["O", 0.8387, 0.4104, 0.8709], ["O", 0.6225, 0.122, 0.9862], ["Si", 0.1169, 0.6397, 0.7004], ["Si", 0.7288, 0.7333, 0.5863], ["O", 0.2615, 0.9989, 0.784], ["O", 0.6361, 0.8987, 0.8844], ["O", 0.6498, 0.4736, 0.8206], ["O", 0.6645, 0.0701, 0.6066], ["O", 0.2458, 0.0386, 0.8654], ["Si", 0.6316, 0.5091, 0.5715], ["O", 0.6293, 0.4048, 0.5361], ["O", 0.7142, 0.0668, 0.7575], ["O", 0.274, 0.9198, 0.6105], ["Si", 0.7834, 0.408, 0.823], ["N", 0.462, 0.6374, 0.8362], ["O", 0.1241, 0.1363, 0.4381], ["O", 0.9426, 0.1603, 0.8606], ["N", 0.4697, 0.924, 0.8237], ["O", 0.9501, 0.968, 0.4577], ["O", 0.6279, 0.1214, 0.4287], ["O", 0.6865, 0.6355, 0.5506], ["Si", 0.9741, 0.4844, 0.7535], ["O", 0.2436, 0.6858, 0.7192], ["O", 0.0762, 0.7595, 0.4622], ["O", 0.9279, 0.0672, 0.7801], ["Si", 0.2052, 0.946, 0.8273], ["Si", 0.8496, 0.017, 0.7413], ["Si", 0.4903, 0.4818, 0.705], ["Si", 0.1789, 0.5598, 0.5612], ["O", 0.1163, 0.0341, 0.6653], ["O", 0.6919, 0.5851, 0.9895], ["O", 0.1009, 0.4085, 0.765], ["O", 0.1599, 0.123, 0.59], ["O", 0.2607, 0.4909, 0.5953], ["O", 0.498, 0.0145, 0.5483], ["N", 0.7348, 0.4823, 0.6115], ["O", 0.3982, 0.4274, 0.8285], ["Si", 0.7067, 0.5778, 0.656], ["Si", 0.6665, 0.6119, 0.941], ["O", 0.1169, 0.8107, 0.9018], ["N", 0.5626, 0.733, 0.9484], ["O", 0.8044, 0.6517, 0.6857], ["O", 0.2583, 0.5668, 0.5173], ["N", 0.4285, 0.495, 0.462], ["Si", 0.0161, 0.7463, 0.6148], ["Si", 0.4398, 0.0925, 0.5106], ["O", 0.6547, 0.6965, 0.6288], ["N", 0.2466, 0.7962, 0.8289], ["O", 0.3028, 0.2282, 0.9163], ["O", 0.9706, 0.0129, 0.9202], ["O", 0.4572, 0.0525, 0.9], ["O", 0.9373, 0.8355, 0.5261], ["Si", 0.3784, 0.8345, 0.6325], ["Si", 0.7926, 0.3775, 0.9188], ["Si", 0.1629, 0.2708, 0.7687], ["O", 0.8645, 0.8678, 0.7274], ["O", 0.8229, 0.7649, 0.4613], ["Si", 0.1568, 0.0019, 0.6192], ["O", 0.0108, 0.8397, 0.9697], ["O", 0.4462, 0.0781, 0.7443], ["O", 0.1096, 0.2065, 0.8102], ["O", 0.4814, 0.3086, 0.9635], ["Si", 0.6718, 0.1649, 0.7953], ["O", 0.2362, 0.3441, 0.466], ["Si", 0.6466, 0.2794, 0.5113], ["Si", 0.1611, 0.1362, 0.5391], ["O", 0.4935, 0.5008, 0.7572], ["O", 0.8264, 0.2452, 0.6117], ["Si", 0.2274, 0.7412, 0.8787], ["O", 0.6374, 0.0965, 0.8391], ["Si", 0.4049, 0.9653, 0.7746], ["O", 0.9283, 0.4143, 0.7099], ["N", 0.0008, 0.6357, 0.7375], ["O", 0.5124, 0.2195, 0.5021], ["Si", 0.3689, 0.5302, 0.8643], ["N", 0.0318, 0.7403, 0.6675], ["O", 0.876, 0.734, 0.5986], ["O", 0.7261, 0.3015, 0.4689], ["O", 0.4774, 0.6468, 0.7023]]}, "structure_after_r2scan": {"lattice_angstrom": [[10.88, 0.0, 0.0], [0.0, 10.88, 0.0], [0.0, 0.0, 32.065]], "sites_fractional": [["Si", 0.0192, 0.0366, 0.4198], ["Si", 0.2172, 0.2463, 0.4249], ["Si", 0.021, 0.4859, 0.4278], ["Si", 0.1804, 0.7231, 0.4273], ["Si", 0.5116, 0.0237, 0.4237], ["Si", 0.7119, 0.2379, 0.4224], ["Si", 0.5116, 0.5383, 0.4252], ["Si", 0.7372, 0.7184, 0.4228], ["Si", 0.1201, 0.3702, 0.377], ["Si", 0.3691, 0.1341, 0.3845], ["Si", 0.1168, 0.8792, 0.3801], ["Si", 0.3699, 0.6437, 0.3848], ["Si", 0.6114, 0.3854, 0.3824], ["Si", 0.8693, 0.1391, 0.3823], ["Si", 0.624, 0.8718, 0.3854], ["Si", 0.8821, 0.612, 0.3839], ["Si", 0.9947, 0.2484, 0.3367], ["Si", 0.2528, 0.001, 0.3402], ["Si", 0.9956, 0.7467, 0.3392], ["Si", 0.2526, 0.5063, 0.3406], ["Si", 0.4963, 0.2524, 0.3396], ["Si", 0.7492, 0.9994, 0.3413], ["Si", 0.4984, 0.7554, 0.3397], ["Si", 0.7508, 0.495, 0.3399], ["Si", 0.125, 0.125, 0.2969], ["Si", 0.375, 0.375, 0.2969], ["Si", 0.125, 0.625, 0.2969], ["Si", 0.375, 0.875, 0.2969], ["Si", 0.625, 0.125, 0.2969], ["Si", 0.875, 0.375, 0.2969], ["Si", 0.625, 0.625, 0.2969], ["Si", 0.875, 0.875, 0.2969], ["Si", 0.0, 0.0, 0.2545], ["Si", 0.25, 0.25, 0.2545], ["Si", 0.0, 0.5, 0.2545], ["Si", 0.25, 0.75, 0.2545], ["Si", 0.5, 0.0, 0.2545], ["Si", 0.75, 0.25, 0.2545], ["Si", 0.5, 0.5, 0.2545], ["Si", 0.75, 0.75, 0.2545], ["Si", 0.125, 0.375, 0.2121], ["Si", 0.375, 0.125, 0.2121], ["Si", 0.125, 0.875, 0.2121], ["Si", 0.375, 0.625, 0.2121], ["Si", 0.625, 0.375, 0.2121], ["Si", 0.875, 0.125, 0.2121], ["Si", 0.625, 0.875, 0.2121], ["Si", 0.875, 0.625, 0.2121], ["Si", 0.0, 0.25, 0.1696], ["Si", 0.25, 0.0, 0.1696], ["Si", 0.0, 0.75, 0.1696], ["Si", 0.25, 0.5, 0.1696], ["Si", 0.5, 0.25, 0.1696], ["Si", 0.75, 0.0, 0.1696], ["Si", 0.5, 0.75, 0.1696], ["Si", 0.75, 0.5, 0.1696], ["Si", 0.125, 0.125, 0.1272], ["Si", 0.375, 0.375, 0.1272], ["Si", 0.125, 0.625, 0.1272], ["Si", 0.375, 0.875, 0.1272], ["Si", 0.625, 0.125, 0.1272], ["Si", 0.875, 0.375, 0.1272], ["Si", 0.625, 0.625, 0.1272], ["Si", 0.875, 0.875, 0.1272], ["Si", 0.0018, 0.0013, 0.0819], ["Si", 0.2455, 0.2489, 0.0822], ["Si", 0.0041, 0.4966, 0.0871], ["Si", 0.2632, 0.7411, 0.0857], ["Si", 0.4972, 0.9995, 0.085], ["Si", 0.7609, 0.237, 0.0853], ["Si", 0.5051, 0.4952, 0.084], ["Si", 0.7541, 0.7471, 0.0846], ["Si", 0.1089, 0.3702, 0.04], ["Si", 0.3725, 0.1225, 0.0399], ["Si", 0.1444, 0.8745, 0.0466], ["Si", 0.3823, 0.6154, 0.0385], ["Si", 0.6377, 0.364, 0.0464], ["Si", 0.8754, 0.1214, 0.0336], ["Si", 0.6196, 0.8674, 0.0444], ["Si", 0.8929, 0.6266, 0.0448], ["Si", 0.9641, 0.2839, 0.9883], ["Si", 0.2771, 0.9691, 0.9971], ["Si", 0.0446, 0.7331, 0.0056], ["Si", 0.2225, 0.5114, 0.0024], ["Si", 0.5276, 0.2283, 0.0039], ["Si", 0.713, 0.0073, 0.9996], ["Si", 0.4882, 0.764, 0.9969], ["Si", 0.7815, 0.479, 0.0087], ["O", 0.8728, 0.4744, 0.7921], ["O", 0.0535, 0.9604, 0.83], ["N", 0.8582, 0.3958, 0.9694], ["Si", 0.0012, 0.0969, 0.8204], ["Si", 0.3719, 0.541, 0.6174], ["O", 0.0414, 0.5013, 0.5454], ["O", 0.4611, 0.3206, 0.7099], ["O", 0.0818, 0.2661, 0.5276], ["O", 0.7042, 0.1804, 0.541], ["Si", 0.3667, 0.7435, 0.7148], ["O", 0.1585, 0.5644, 0.4407], ["O", 0.9745, 0.4204, 0.4718], ["O", 0.1094, 0.6871, 0.5845], ["O", 0.3865, 0.8707, 0.987], ["O", 0.2319, 0.5853, 0.876], ["O", 0.0788, 0.0234, 0.5268], ["O", 0.4085, 0.8252, 0.7543], ["Si", 0.3048, 0.0761, 0.9079], ["Si", 0.0391, 0.1394, 0.6909], ["O", 0.4947, 0.8941, 0.619], ["Si", 0.9266, 0.1489, 0.911], ["Si", 0.0112, 0.4019, 0.6701], ["O", 0.6209, 0.4872, 0.6836], ["O", 0.7713, 0.2628, 0.8056], ["O", 0.0347, 0.9068, 0.5991], ["O", 0.9526, 0.4449, 0.6261], ["Si", 0.972, 0.9584, 0.5532], ["O", 0.6685, 0.468, 0.9221], ["O", 0.4842, 0.5164, 0.5855], ["Si", 0.361, 0.3479, 0.9362], ["Si", 0.4355, 0.2302, 0.7485], ["Si", 0.668, 0.8257, 0.9262], ["O", 0.0437, 0.2597, 0.6614], ["Si", 0.5757, 0.9642, 0.5857], ["N", 0.2149, 0.9988, 0.9474], ["Si", 0.542, 0.9957, 0.8617], ["Si", 0.4032, 0.7801, 0.8394], ["O", 0.4116, 0.4523, 0.9047], ["O", 0.1134, 0.1777, 0.7314], ["O", 0.2918, 0.132, 0.5198], ["O", 0.3544, 0.6907, 0.6175], ["O", 0.7542, 0.7032, 0.9159], ["O", 0.868, 0.365, 0.5489], ["Si", 0.9006, 0.7305, 0.7063], ["Si", 0.9481, 0.8295, 0.4762], ["Si", 0.2821, 0.4863, 0.4744], ["O", 0.8736, 0.0501, 0.5714], ["Si", 0.0783, 0.9159, 0.9345], ["O", 0.2608, 0.4214, 0.9639], ["O", 0.632, 0.6236, 0.439], ["O", 0.9027, 0.0856, 0.701], ["O", 0.7325, 0.9263, 0.9567], ["Si", 0.7617, 0.1397, 0.5848], ["O", 0.1347, 0.6256, 0.9855], ["O", 0.3467, 0.8493, 0.6798], ["Si", 0.991, 0.3837, 0.5212], ["Si", 0.5069, 0.505, 0.805], ["O", 0.0156, 0.2267, 0.9436], ["O", 0.1216, 0.5005, 0.6784], ["O", 0.303, 0.268, 0.7684], ["Si", 0.8409, 0.387, 0.5992], ["O", 0.6778, 0.8687, 0.568], ["O", 0.3668, 0.7795, 0.891], ["O", 0.3868, 0.4739, 0.661], ["O", 0.5484, 0.2439, 0.7815], ["O", 0.4464, 0.0036, 0.4699], ["O", 0.7921, 0.2181, 0.9192], ["O", 0.8323, 0.4045, 0.8715], ["O", 0.6171, 0.1181, 0.9869], ["Si", 0.1063, 0.6363, 0.6997], ["Si", 0.7195, 0.7363, 0.5856], ["O", 0.2554, 0.9963, 0.7842], ["O", 0.6298, 0.8948, 0.884], ["O", 0.6451, 0.4686, 0.821], ["O", 0.6547, 0.0685, 0.6096], ["O", 0.2399, 0.0352, 0.8653], ["Si", 0.6228, 0.5112, 0.5688], ["O", 0.6266, 0.4094, 0.5329], ["O", 0.7085, 0.0641, 0.757], ["O", 0.2633, 0.9148, 0.6089], ["Si", 0.7786, 0.4032, 0.8234], ["N", 0.4583, 0.6329, 0.8351], ["O", 0.1208, 0.1351, 0.4393], ["O", 0.9363, 0.154, 0.8611], ["N", 0.4651, 0.9195, 0.8226], ["O", 0.9461, 0.9677, 0.4578], ["O", 0.6276, 0.1163, 0.4308], ["O", 0.6772, 0.64, 0.5497], ["Si", 0.9674, 0.4805, 0.7536], ["O", 0.2314, 0.6815, 0.7202], ["O", 0.0791, 0.7632, 0.4652], ["O", 0.9215, 0.0603, 0.7802], ["Si", 0.1994, 0.942, 0.8273], ["Si", 0.8434, 0.0126, 0.741], ["Si", 0.4814, 0.4797, 0.7036], ["Si", 0.1653, 0.5641, 0.5607], ["O", 0.1135, 0.0322, 0.6653], ["O", 0.6899, 0.5829, 0.9895], ["O", 0.0955, 0.4062, 0.7652], ["O", 0.1591, 0.1257, 0.5909], ["O", 0.2468, 0.4919, 0.5945], ["O", 0.4888, 0.0202, 0.5498], ["N", 0.7244, 0.4836, 0.6094], ["O", 0.395, 0.4232, 0.8272], ["Si", 0.6968, 0.5769, 0.6541], ["Si", 0.6613, 0.6087, 0.9412], ["O", 0.1155, 0.8046, 0.9024], ["N", 0.5576, 0.7296, 0.9495], ["O", 0.7942, 0.6488, 0.6846], ["O", 0.2438, 0.5609, 0.517], ["N", 0.4261, 0.5005, 0.4651], ["Si", 0.0071, 0.7504, 0.6143], ["Si", 0.434, 0.094, 0.5104], ["O", 0.6447, 0.6971, 0.6279], ["N", 0.2422, 0.7926, 0.8289], ["O", 0.2989, 0.2245, 0.9165], ["O", 0.9671, 0.0073, 0.9206], ["O", 0.4521, 0.0489, 0.899], ["O", 0.9329, 0.8413, 0.5266], ["Si", 0.368, 0.8313, 0.6312], ["Si", 0.787, 0.3721, 0.9195], ["Si", 0.156, 0.2679, 0.7688], ["O", 0.8546, 0.8633, 0.7272], ["O", 0.824, 0.7605, 0.4623], ["Si", 0.1511, 0.0024, 0.6187], ["O", 0.0081, 0.8342, 0.97], ["O", 0.4395, 0.0761, 0.7443], ["O", 0.1006, 0.203, 0.81], ["O", 0.4772, 0.3051, 0.9639], ["Si", 0.666, 0.1623, 0.7945], ["O", 0.2341, 0.3443, 0.4648], ["Si", 0.6405, 0.2792, 0.5107], ["Si", 0.1575, 0.1442, 0.5401], ["O", 0.4937, 0.4981, 0.7561], ["O", 0.8126, 0.247, 0.6143], ["Si", 0.2249, 0.7362, 0.8785], ["O", 0.6299, 0.094, 0.8382], ["Si", 0.398, 0.9621, 0.7741], ["O", 0.9208, 0.4076, 0.7108], ["N", 0.9901, 0.6312, 0.7367], ["O", 0.5058, 0.2211, 0.501], ["Si", 0.3662, 0.5253, 0.8634], ["N", 0.0221, 0.7381, 0.6671], ["O", 0.8665, 0.7377, 0.5985], ["O", 0.7274, 0.2937, 0.4697], ["O", 0.4633, 0.6428, 0.702]]}, "definitions": "The barrier for holes is the channel's valence edge less the insulator's, and that for electrons is the insulator's conduction edge less the channel's. By our own rule, the glass's valence edge passes over one filled level for every 20 anions, which in oxides usually puts it 0.2 to 0.7 eV under the highest, and with nitrogen can put it further. Its conduction edge passes over up to as many empty levels that are spread over fewer than ten atoms.", "run_times": ["r²SCAN and HSE06 on the channel's crystal in our DFT code (8 atoms): 26 s on 16 vCPUs (Intel Xeon).", "melt, quench and vibrations of the glass with PET-MAD, 6 runs (119 atoms): 1,652 to 2,579 s each on 4 vCPUs (AMD EPYC).", "r²SCAN relaxation of the glass in our DFT code, 6 runs (119 atoms): 101 to 241 s each on 16 vCPUs (AMD EPYC, Intel Xeon).", "levels of the glass in our DFT code, once with HSE06 and twice with dielectric-dependent PBE0, 6 runs (119 atoms): 208 to 285 s each on 16 vCPUs (AMD EPYC).", "melt and quench of the insulator on the channel with PET-MAD, 10 runs (234 atoms): 752 to 1,175 s each on 16 vCPUs (AMD EPYC, Intel Xeon).", "r²SCAN relaxation of the stack in our DFT code, 10 runs (234 atoms): 81 to 253 s each on 16 vCPUs (AMD EPYC, Intel Xeon)."]}